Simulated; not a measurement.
{"formula": "Zn2PCl", "space_group": "I-42d", "property": "band gap", "method": {"name": "HSE06, without phonons or spin–orbit coupling, but for the values that name the coupling", "program": "dft", "known_error": "In our tests on 150 semiconductors to which it gave 1 to 4 eV, HSE06 missed the measured gap by 0.3 eV on average, and was up to about 1 eV too narrow in ionic ones."}, "notes": ["HSE06's band edges were sought on its k-mesh, at points where the ground state's bands lie at or near their edges, and where its own levels pointed to a narrower gap. So a place that symmetry doesn't fix is usually taken from those bands, and is only rough.", "Coordinates of k are in the reciprocal axes of the conventional cell."], "values": {"band_gap_eV": 2.95, "gap_type": "indirect", "valence_top_at": "near k = (0.32, 0.32, 0)", "conduction_bottom_at": "Γ", "least_direct_gap_eV": 3.08, "least_direct_gap_at": "Γ", "band_gap_with_spin_orbit_eV": 2.95}, "structure": {"cell": {"a": 5.531, "c": 11.446}, "sites": [["Zn", "8d", 0.1973, 0.25, 0.125], ["P", "4a", 0, 0, 0], ["Cl", "4b", 0, 0, 0.5]], "relaxed_in": "r²SCAN", "starting_structure": "a calculated one from the Alexandria database"}, "ground_state": {"method": "r²SCAN", "program": "dft", "energy_above_hull_meV_per_atom": 19, "band_gap_eV": 2.4, "magnetic_order": "none"}, "notes_on_the_results": {"notes": ["Spin–orbit coupling doesn't change the gap in r²SCAN on this structure, and so is taken not to change HSE06's."]}, "run_times": {"this_property": ["HSE06 single point with band energies (8 atoms, 75 k-points, bands at 6 k-points): 26 s on 16 vCPUs (Intel Xeon).", "r²SCAN+SOC single point with band energies (8 atoms, 75 k-points, with a search for the band edges over many further k-points): 27 s on 16 vCPUs (Intel Xeon).", "Together these used 14 vCPU-minutes.", "Of these, the runs added for a study of the band edges with spin–orbit coupling (methods run: r²SCAN+SOC) used 7.2 vCPU-minutes.", "A calculation may also rest on runs that weren't added for it."]}}